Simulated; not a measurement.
{"formula": "Cs3In2Br7", "space_group": "I4/mmm", "property": "relaxed structure and formation energy", "method": {"name": "r²SCAN+rVV10", "program": "dft"}, "notes": ["A learned potential took the relaxation's first steps, and DFT finished it. No distortion of lower symmetry was looked for, except any that an order of spins or orbitals brings, so the crystal may be unstable against one.", "The hull is built from a list of measured and predicted phases of these elements, in the same method. Most of those were relaxed by a learned potential and then loosely by DFT, which in a few left the potential's cell as it was.", "The states at the Fermi level are averaged over about 0.1 eV.", "A label such as Cs1 counts that element's sites, in the structure's order.", "The formation energy is relative to bcc Cs, fcc In and solid Br₂.", "Our list of phases has no other structure of this formula, so none was compared."], "caution": "Some of these results are doubtful; see the notes after them.", "structure": {"cell": {"a": 5.615, "c": 29.085}, "sites": [["Cs", "2a", 0, 0, 0], ["Cs", "4e", 0, 0, 0.181], ["In", "4e", 0, 0, 0.401], ["Br", "2b", 0, 0, 0.5], ["Br", "4e", 0, 0, 0.3033], ["Br", "8g", 0, 0.5, 0.096]], "relaxed_in": "r²SCAN+rVV10", "before_relaxation": {"source": "a calculated one from the Alexandria database", "space_group": "I4/mmm", "cell": {"a": 5.745, "c": 29.781}, "sites": [["Cs", "2a", 0, 0, 0], ["Cs", "4e", 0, 0, 0.1817], ["In", "4e", 0, 0, 0.4011], ["Br", "2b", 0, 0, 0.5], ["Br", "4e", 0, 0, 0.3043], ["Br", "8g", 0, 0.5, 0.0967]]}}, "values": {"formation_energy_eV_per_atom": -1.5, "energy_above_hull_meV_per_atom": 43, "cohesive_energy_eV_per_atom": 3.0, "band_gap_eV": 0.0, "states_at_fermi_level_per_eV_per_atom": 0.17, "unenhanced_sommerfeld_coefficient_mJ_per_K2_per_mol_of_atoms": 0.4, "density_g_per_cm3": 4.3, "volume_Å3_per_atom": 38.21, "magnetic_order": "none", "dimensions_of_bonding": 3, "is_polar": false, "nearest_neighbours_Å": {"In–Br": 2.81, "Cs–Br": 3.56}, "neighbours": {"Cs1": "12 Br (8 at 3.96 and 4 at 3.97 Å) [CsBr₁₂ cuboctahedron]", "Cs2": "9 Br (1 at 3.56, 4 at 3.74 and 4 at 4.00 Å)", "In": "6 Br (4 at 2.81, 1 at 2.84 and 1 at 2.88 Å) [InBr₆ octahedron]", "Br1": "2 In at 2.88 Å (180° apart) and 4 Cs at 3.97 Å", "Br2": "1 In at 2.84 Å and 5 Cs (1 at 3.56 and 4 at 4.00 Å)", "Br3": "2 In at 2.81 Å (176° apart) and 4 Cs (2 at 3.74 and 2 at 3.96 Å)"}, "lowest_mixture_of_other_formulas": [{"formula": "Cs3InBr6", "space_group": "P4_2/m", "share_of_atoms": 0.556, "formation_energy_eV_per_atom": -1.702, "structure_is_by_analogy": true}, {"formula": "Cs3In2Br9", "space_group": "P6_3/mmc", "share_of_atoms": 0.389, "formation_energy_eV_per_atom": -1.537, "structure_is_from": "Alexandria"}, {"formula": "In", "share_of_atoms": 0.056}], "energy_above_that_mixture_meV_per_atom": 43}, "notes_on_the_results": {"notes": ["Through its 6 Br, In shares corners with 5 In (In–Br–In 176 to 180°). That count leaves out Cs.", "The relaxed crystal is itself among the listed phases, one from Alexandria.", "No moments survive from a start with parallel spins.", "In our runs, under 1% of the halogen-rich crystals that began from a measured structure were metals without moments. So the real crystal may distort, split its valences or take moments, and have a gap, though HSE06 seldom opened one in such a metal's own structure."], "on_the_method": {"known_error": "On compounds with a large volume per atom in our tests, it missed measured formation enthalpies by 0.06 eV per atom and volumes by 1.7% on average. Its competing phases and elements may have used any of our builds. Put on one zero, their energies agreed within 0.13 meV per atom in nine of ten, but about one magnetic run in fifty ended in another state."}}, "run_times": {"relaxation_and_ground_state": ["The learned potential PET-MAD, first guess at the structure, which DFT may not use (12 atoms): 15 s on 4 vCPUs (Intel Xeon).", "r²SCAN+rVV10 single point, 3 runs (12 atoms): from 10 s (49 k-points, light settings) to 15 s (25 k-points, spin-polarised) on 4 vCPUs (Intel Xeon), summing to 39 s.", "r²SCAN+rVV10 relaxation, 2 runs (12 atoms): 13 s (243 k-points, 4 steps) and 18 s (100 k-points, 7 steps) on 16 vCPUs (Intel Xeon).", "r²SCAN+rVV10 single point with band energies (12 atoms, 100 k-points, bands at 65 k-points): 11 s on 16 vCPUs (Intel Xeon).", "Together these used 15 vCPU-minutes."]}}